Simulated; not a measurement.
{"formula": "TaNb2Mo2", "space_group": "Cmcm", "property": "electric field gradients and quadrupole couplings", "method": {"name": "r²SCAN", "program": "dft", "known_error": "In our tests on 74 crystals, 83 quadrupole couplings of various elements lay typically 10% from the measured ones, and within 25% four times in five, though small ones can be far off."}, "notes": ["The gradients are for atoms at rest. Vzz is the tensor's principal value of largest size. A coupling is the size of eQVzz/h, for the isotope's tabulated quadrupole moment Q (Stone, IAEA, INDC(NDS)-0833, 2021). A site's number counts its element's sites in the structure's order.", "Spin–orbit coupling is left out, which can move the gradients at and beside Ta. In our tests it moved some heavy elements' by next to nothing, and Bi's in Bi₂Se₃ by over half."], "caution": "Some of these results are doubtful; see the notes after them.", "values": {"sites": {"Ta": {"Vzz_1e21_V_per_m2": 3.14, "asymmetry": 0.99, "isotope": "181Ta", "quadrupole_coupling_size_MHz": 241, "highest_NQR_line_MHz": 46.1}, "Nb1": {"Vzz_1e21_V_per_m2": 2.69, "asymmetry": 0.81, "Vzz_axis": "along c", "isotope": "93Nb", "quadrupole_coupling_size_MHz": 20.8, "highest_NQR_line_MHz": 3.28}, "Nb2": {"Vzz_1e21_V_per_m2": -0.62, "asymmetry": 0.42, "Vzz_axis": "along c", "isotope": "93Nb", "quadrupole_coupling_size_MHz": 4.77, "highest_NQR_line_MHz": 0.783}, "Mo1": {"Vzz_1e21_V_per_m2": 1.35, "asymmetry": 0.58, "isotope": "95Mo", "quadrupole_coupling_size_MHz": 0.72, "highest_NQR_line_MHz": 0.204}, "Mo2": {"Vzz_1e21_V_per_m2": -0.88, "asymmetry": 0.59, "isotope": "95Mo", "quadrupole_coupling_size_MHz": 0.469, "highest_NQR_line_MHz": 0.133}}}, "structure": {"cell": {"a": 3.231, "b": 22.775, "c": 4.597}, "sites": [["Ta", "4c", 0, 0.1471, 0.25], ["Nb", "4c", 0, 0.7534, 0.25], ["Nb", "4c", 0, 0.9503, 0.25], ["Mo", "4c", 0, 0.3508, 0.25], ["Mo", "4c", 0, 0.5492, 0.25]], "relaxed_in": "r²SCAN", "starting_structure": "a calculated one from the Alexandria database"}, "ground_state": {"method": "r²SCAN", "program": "dft", "energy_above_hull_meV_per_atom": 9, "magnetic_order": "none"}, "notes_on_the_results": {"notes": ["By Löwdin's projections, Nb1's d orbitals hold 4.37 electrons, and dxy + dx²−y² − (dxz + dyz)/2 − dz² is −0.02, with z along the axis of Vzz; Nb2's d orbitals hold 4.26 electrons, and dxy + dx²−y² − (dxz + dyz)/2 − dz² is +0.01, with z along the axis of Vzz. These counts move charge from anions to cations, so they compare only between sites with like neighbours, and to about 0.03 electron. A positive imbalance makes Vzz more positive, but uneven p orbitals, which aren't counted, often outweigh it.", "At Ta, Mo1 and Mo2, a coarser mesh of k-points may change the gradient by up to a quarter, or by 0.04 × 10²¹ V/m² where it is small.", "Where the asymmetry is near 1, Vzz's sign and axis say little."]}, "run_times": {"this_property": ["r²SCAN single point with electric field gradients, 2 runs (10 atoms): 12 s (1,120 k-points) and 22 s (2,250 k-points) on 16 vCPUs (AMD EPYC).", "r²SCAN single point (10 atoms, 540 k-points): 37 s on 4 vCPUs (AMD EPYC).", "Together these used 12 vCPU-minutes."]}}